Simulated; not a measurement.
{"series": "Fluorite oxides with 2 Mg on cation sites and 2 anion vacancies, in a cell of 32 formula units, as a (111) film at -2% strain", "what_changes": "the host", "about": "These values are gathered from the members' own records, and the series may have further members that aren't given here. A pair of members is compared in the methods that have both. The methods disagree on it if two put it in opposite orders, each by more than any stated margin, and it's otherwise too close to tell if one is within that margin. Signs are counted likewise. A percentage is null where the mean size is within the margin. Agreement between methods doesn't show that they're right.", "quantities": [{"quantity": "the monoclinic (P2₁/c) phase's energy over that of the polar phase in the film's named orientation, in meV per formula unit"}, {"quantity": "the tetragonal (P4₂/nmc) phase's energy over that of the polar phase in the film's named orientation, in meV per formula unit"}, {"quantity": "the best-oriented polar phase's energy over that of the polar phase in the film's named orientation, in meV per formula unit"}, {"quantity": "the polar phase's gap, in eV", "methods_and_checks": ["DFT, from structures that the learned potential PET-MAD proposed. Each semilocal functional has its own relaxations, and any other method is a single point on those of r²SCAN+rVV10. A film is a bulk cell, strained from its own composition's stress-free polar phase. The gap counts a defect's level. The nearest checks against measurements follow. The HSE06 gap, against a film of Hf0.5Zr0.5O2: 6% too high on 1 value (mark 10%). This met our marks."], "members": [{"member": "Hf0.5Zr0.5O2", "r²SCAN+rVV10": 4.28, "r²SCAN": 4.33, "PBEsol": 3.82, "LDA": 3.81, "HSE06": 5.41}, {"member": "HfO2", "r²SCAN+rVV10": 4.32, "r²SCAN": 4.39, "PBEsol": 3.88, "LDA": 3.85, "HSE06": 5.48}, {"member": "ZrO2", "note": "No value, as the polar phase relaxed to a structure nearer to the tetragonal phase."}], "agreement": {"margin": 0.03, "all methods": {"on_each_member's_sign": {"agree": 2, "disagree": 0}, "on_each_pair's_order": {"agree": 1, "disagree": 0}}, "r²SCAN against r²SCAN+rVV10": {"on_each_member's_sign": {"agree": 2, "disagree": 0}, "on_each_pair's_order": {"agree": 1, "disagree": 0}, "mean_difference": 0.06, "mean_absolute_difference_as_percent_of_the_mean_size": 1.4, "mean_absolute_difference_in_changes_between_members_as_percent_of_their_mean_size": 50.0}, "PBEsol against r²SCAN+rVV10": {"on_each_member's_sign": {"agree": 2, "disagree": 0}, "on_each_pair's_order": {"agree": 1, "disagree": 0}, "mean_difference": -0.45, "mean_absolute_difference_as_percent_of_the_mean_size": 10.5, "mean_absolute_difference_in_changes_between_members_as_percent_of_their_mean_size": 50.0}, "LDA against r²SCAN+rVV10": {"on_each_member's_sign": {"agree": 2, "disagree": 0}, "on_each_pair's_order": {"agree": 1, "disagree": 0}, "mean_difference": -0.47, "mean_absolute_difference_as_percent_of_the_mean_size": 10.9, "mean_absolute_difference_in_changes_between_members_as_percent_of_their_mean_size": 0.0}, "HSE06 against r²SCAN+rVV10": {"on_each_member's_sign": {"agree": 2, "disagree": 0}, "on_each_pair's_order": {"agree": 1, "disagree": 0}, "mean_difference": 1.15, "mean_absolute_difference_as_percent_of_the_mean_size": 26.6, "mean_absolute_difference_in_changes_between_members_as_percent_of_their_mean_size": 75.0}}}, {"quantity": "the barrier to uniform reversal by the tetragonal structure, in meV per formula unit"}, {"quantity": "the barrier to uniform reversal across the cation planes, in meV per formula unit"}, {"quantity": "the barrier on the lowest free path found, in meV per formula unit"}, {"quantity": "the polarisation that reverses by the tetragonal structure, in μC/cm²", "methods_and_checks": ["DFT, from structures that the learned potential PET-MAD proposed. Each semilocal functional has its own relaxations, and any other method is a single point on those of r²SCAN+rVV10. A film is a bulk cell, strained from its own composition's stress-free polar phase. The nearest checks against measurements follow, for r²SCAN+rVV10. The polarisation by the tetragonal route, against spontaneous ones inferred from Y-doped HfO2 films: 12% off on 3 values (mark 20%). This met our marks. That polarisation, against √3 times the remanent one of (111) HfO2 films with Ce, Y or Zr: 2.1 times as large on 5 values (mark 20%); the changes are 46% off; 2 of 2 go the right way. This missed our marks. A remanent value counts only the part of a film that is polar and switches."], "members": [{"member": "Hf0.5Zr0.5O2", "r²SCAN+rVV10": 44.2, "r²SCAN": 43.6, "PBEsol": 44.9, "LDA": 45.3}, {"member": "HfO2", "r²SCAN+rVV10": 48.2, "r²SCAN": 47.0, "PBEsol": 48.5, "LDA": 47.6}, {"member": "ZrO2", "note": "No value, as the polar phase relaxed to a structure nearer to the tetragonal phase."}], "agreement": {"margin": 0.3, "all methods": {"on_each_member's_sign": {"agree": 2, "disagree": 0}, "on_each_pair's_order": {"agree": 1, "disagree": 0}}, "r²SCAN against r²SCAN+rVV10": {"on_each_member's_sign": {"agree": 2, "disagree": 0}, "on_each_pair's_order": {"agree": 1, "disagree": 0}, "mean_difference": -0.9, "mean_absolute_difference_as_percent_of_the_mean_size": 1.9, "mean_absolute_difference_in_changes_between_members_as_percent_of_their_mean_size": 15.0}, "PBEsol against r²SCAN+rVV10": {"on_each_member's_sign": {"agree": 2, "disagree": 0}, "on_each_pair's_order": {"agree": 1, "disagree": 0}, "mean_difference": 0.5, "mean_absolute_difference_as_percent_of_the_mean_size": 1.1, "mean_absolute_difference_in_changes_between_members_as_percent_of_their_mean_size": 10.0}, "LDA against r²SCAN+rVV10": {"on_each_member's_sign": {"agree": 2, "disagree": 0}, "on_each_pair's_order": {"agree": 1, "disagree": 0}, "mean_difference": 0.25, "mean_absolute_difference_as_percent_of_the_mean_size": 1.8, "mean_absolute_difference_in_changes_between_members_as_percent_of_their_mean_size": 42.5}}}, {"quantity": "the polarisation that reverses across the cation planes, in μC/cm²", "methods_and_checks": ["DFT, from structures that the learned potential PET-MAD proposed. Each semilocal functional has its own relaxations, and any other method is a single point on those of r²SCAN+rVV10. A film is a bulk cell, strained from its own composition's stress-free polar phase. The nearest checks against measurements follow, for r²SCAN+rVV10. The polarisation by the tetragonal route, against spontaneous ones inferred from Y-doped HfO2 films: 12% off on 3 values (mark 20%). This met our marks. That polarisation, against √3 times the remanent one of (111) HfO2 films with Ce, Y or Zr: 2.1 times as large on 5 values (mark 20%); the changes are 46% off; 2 of 2 go the right way. This missed our marks. A remanent value counts only the part of a film that is polar and switches."], "members": [{"member": "Hf0.5Zr0.5O2", "r²SCAN+rVV10": 69.5, "r²SCAN": 70.0, "PBEsol": 69.1, "LDA": 69.9}, {"member": "HfO2", "r²SCAN+rVV10": 68.5, "r²SCAN": 69.2, "PBEsol": 68.3, "LDA": 68.6}, {"member": "ZrO2", "note": "No value, as the polar phase relaxed to a structure nearer to the tetragonal phase."}], "agreement": {"margin": 0.3, "all methods": {"on_each_member's_sign": {"agree": 2, "disagree": 0}, "on_each_pair's_order": {"agree": 1, "disagree": 0}}, "r²SCAN against r²SCAN+rVV10": {"on_each_member's_sign": {"agree": 2, "disagree": 0}, "on_each_pair's_order": {"agree": 1, "disagree": 0}, "mean_difference": 0.6, "mean_absolute_difference_as_percent_of_the_mean_size": 0.9, "mean_absolute_difference_in_changes_between_members_as_percent_of_their_mean_size": 20.0}, "PBEsol against r²SCAN+rVV10": {"on_each_member's_sign": {"agree": 2, "disagree": 0}, "on_each_pair's_order": {"agree": 1, "disagree": 0}, "mean_difference": -0.3, "mean_absolute_difference_as_percent_of_the_mean_size": 0.4, "mean_absolute_difference_in_changes_between_members_as_percent_of_their_mean_size": 20.0}, "LDA against r²SCAN+rVV10": {"on_each_member's_sign": {"agree": 2, "disagree": 0}, "on_each_pair's_order": {"agree": 1, "disagree": 0}, "mean_difference": 0.25, "mean_absolute_difference_as_percent_of_the_mean_size": 0.4, "mean_absolute_difference_in_changes_between_members_as_percent_of_their_mean_size": 30.0}}}]}